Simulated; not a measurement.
{"formula": "BiBO3", "space_group": "P2/c", "property": "band gap", "method": {"name": "HSE06, without phonons or spin–orbit coupling, but for the values that name the coupling", "program": "dft", "known_error": "In our tests on 56 compounds of Tl, Pb or Bi, HSE06 without spin–orbit coupling missed the measured gap by 0.5 eV on average, and was usually too wide."}, "notes": ["HSE06's band edges were sought on its k-mesh, at points where the ground state's bands lie at or near their edges, and where its own levels pointed to a narrower gap. So a place that symmetry doesn't fix is usually taken from those bands, and is only rough.", "The change that spin–orbit coupling makes to the gap is from HSE06 made self-consistent with it.", "In our tests on 16 gaps under 4 eV, HSE06 with the coupling was 0.2 eV narrower than measured on average, and it can be 1 eV narrower in an ionic crystal.", "Coordinates of k are in the reciprocal axes of the conventional cell."], "caution": "The crystal's structure or ground state is in some doubt; see the notes after the results.", "structure": {"cell": {"a": 4.425, "b": 4.861, "c": 6.262, "beta": 105.62}, "sites": [["Bi", "2e", 0, 0.2221, 0.25], ["B", "2f", 0.5, 0.7148, 0.25], ["O", "2f", 0.5, 0.4352, 0.25], ["O", "4g", 0.2374, 0.1416, 0.6313]], "relaxed_in": "r²SCAN", "starting_structure": "a calculated one from the Alexandria database"}, "values": {"band_gap_eV": 3.79, "gap_type": "indirect", "valence_top_at": "zone-boundary point k = (0.5, 0, 0)", "conduction_bottom_at": "near k = (0.07, 0.5, 0.4)", "least_direct_gap_eV": 4.02, "least_direct_gap_at": "zone-boundary point k = (0.5, 0, 0)", "band_gap_with_spin_orbit_eV": 3.22, "least_direct_gap_with_spin_orbit_eV": 3.35}, "ground_state": {"method": "r²SCAN", "program": "dft", "energy_above_hull_meV_per_atom": 24, "band_gap_eV": 3.06, "band_gap_with_spin_orbit_eV": 2.52, "magnetic_order": "none"}, "notes_on_the_results": {"notes": ["The remaining notes are on the crystal's structure and ground state.", "Another structure of this formula, a measured one (COD 7209481) in space group P2_1/c, lies 24 meV per atom below the crystal."]}, "run_times": {"this_property": ["HSE06 single point with band energies, 2 runs (10 atoms): 8 s (40 k-points, bands at 4 k-points) and 8 s (30 k-points, bands at 3 k-points) on 16 vCPUs (AMD EPYC).", "HSE06+SOC single point with band energies (10 atoms, 30 k-points, bands at 3 k-points): 28 s on 16 vCPUs (AMD EPYC).", "Together these used 12 vCPU-minutes."]}}